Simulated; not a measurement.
{"formula": "HoN", "space_group": "Fm-3m", "property": "the band gap in LAK, TASK, mTASK or HLE17, semilocal stand-ins for a hybrid", "method": {"name": "a meta-GGA made for gaps, starting from the crystal as relaxed in r²SCAN", "program": "VASP 6.6.1", "settings": {"functional": "HLE17"}, "run_in": "HLE17", "in_general": "Each meta-GGA is self-consistent on the ground state's structure and magnetic order, without spin–orbit coupling. In our tests against measured gaps, mean errors for s–p semiconductors and wide-gap insulators were: TASK +0.1 and −0.5 eV, mTASK +0.4 and +0.5, LAK −0.2 and −2.4, HLE17 −0.3 and −1.7, and r²SCAN −0.6 and −2.5. All were low for oxides with empty d shells, and TASK averaged −0.7 in oxides and fluorides. VASP gives the levels, and our own scripts find the band edges. Any check in GPAW calls Libxc through a wrapper of our own for LAK and HLE17, and makes some of its PAW files afresh.", "caveats": ["HLE17's authors scaled its exchange and correlation empirically, partly to match semiconductors' measured band gaps, and this crystal may have been among those used.", "Our PAW files hold the 4f electrons of Ho in the core, as those of a trivalent ion, so its 4f moments and levels are left out unless a method treats that shell by name."]}, "values": {"band_gap_in_HLE17_in_eV": 0.55, "excess_of_the_least_direct_gap_over_the_band_gap_in_HLE17_in_eV": 0.43}, "structure": {"cell": {"a": 4.85}, "sites": [["Ho", "4a", 0, 0, 0], ["N", "4b", 0.5, 0.5, 0.5]], "relaxed_in": "r²SCAN", "starting_structure": "a measured one from the Crystallography Open Database"}, "notes_on_the_results": {"notes": ["Band gap in HLE17, by VASP, on the structure that r²SCAN gave: 0.55 eV, indirect, from Γ to X. The least direct gap is 0.98 eV, at X.", "Band gap in r²SCAN itself, by our DFT code in the ground state: 0.41 eV, indirect, from Γ to X."]}, "run_times": {"this_calculation": ["VASP, HLE17 ground state and band-edge search (2 atoms, 9×9×9 k-mesh): 39 s on 16 vCPUs (Intel Xeon)."]}}